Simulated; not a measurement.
{"formula": "Y6Rh2AuTe3", "space_group": "C2/m", "property": "optical response and colour of a metal", "method": {"name": "r²SCAN+rVV10", "program": "dft", "known_error": "In our tests on 21 metals, its reflectance near 633 nm missed the measured one by 4 percentage points in the median, but by 19 to 28 in copper, TiN and AuAl₂, and in an earlier test by 38 in VN."}, "notes": ["The spectrum is that of independent particles, without local fields or spin–orbit coupling. The free electrons' damping isn't calculated, but taken as 0.1 eV. The transitions between bands are smeared by 0.1 eV, and their lifetimes, which would smooth peaks and dips, are left out.", "A reflectance is a flat surface's at normal incidence, and the colour is that of its mirror reflection in daylight. They and ε are means over polarisations. The film is free-standing and has that mean ε, and the sunlight is AM1.5G. The sphere is far smaller than the wavelength, and a value for a range is a mean over photon energy. The dip is the lowest clear local minimum from 390 to 750 nm, and its place is only rough.", "The lowest plasmon is taken as the first energy at which ε₁ rises through zero with an ε₂ under 2, or under 5 if that zero is sharp. The strongest peak of energy loss can lie far higher. Over 8 eV ε₁ often grazes zero, so the plasmon can be many eV wide, and another zero could have counted. Its energy hasn't been tested against measurement."], "structure": {"cell": {"a": 7.168, "b": 12.381, "c": 7.596, "beta": 108.2}, "sites": [["Y", "4i", 0.2818, 0, 0.7917], ["Y", "8j", 0.247, 0.1754, 0.2134], ["Rh", "4g", 0, 0.332, 0], ["Au", "2a", 0, 0, 0], ["Te", "2d", 0, 0.5, 0.5], ["Te", "4h", 0, 0.161, 0.5]], "relaxed_in": "r²SCAN+rVV10", "starting_structure": "a calculated one from the Alexandria database"}, "values": {"unscreened_plasma_energy_of_free_electrons_eV": 2.86, "least_unscreened_plasma_energy_over_polarisations_eV": 2.6, "polarisation_of_plasmon_and_onset": "in the direction in which the crystal conducts best", "lowest_plasmon_eV": 14.15, "interband_onset_eV": null, "reflectance_percent": {"450 nm": 36, "550 nm": 33, "633 nm": 28, "650 nm": 29}, "permittivity_at_633_nm": {"ε1": 4.7, "ε2": 5.1}, "dip_in_reflectance": {"wavelength_nm": 630, "reflectance_percent": 28}, "interband_ε2": {"0.5 eV": 37, "0.75 eV": 23, "1 eV": 15, "1.25 eV": 15, "1.5 eV": 12, "2 eV": 5.2, "3 eV": 12, "5 eV": 11}, "colour_CIELAB": {"L*": 63, "a*": -4, "b*": -6, "C*": 7}, "sunlight_absorbed_by_an_opaque_piece_percent": 56, "daylight_through_a_10_nm_film_percent": 46, "width_of_hyperbolic_range_eV": 0.0, "absorption_of_a_small_sphere_in_water_um2_per_um3": {"400 to 700 nm": 14, "700 to 1350 nm": 11}, "mean_interband_ε2_from_800_to_2500_nm": 19}, "ground_state": {"method": "r²SCAN+rVV10", "program": "dft", "energy_above_hull_meV_per_atom": 81, "magnetic_order": "none"}, "notes_on_the_results": {"notes": ["The free electrons' plasma energy is 2.86 eV (3.2 at 30° from c, 2.8 at 12° from a and 2.6 along b). The plasmon is given for light polarised in the direction in which the crystal conducts best. That polarisation's ε₁ first rises through zero at 0.91 eV, but with an ε₂ of 16 that is too damped to count as a plasmon. The lowest zero that is sharp, or has little loss, is the plasmon at 14.15 eV.", "Up to 8 eV, the mean ε₂ of the transitions between bands has local peaks of 13 at 3.2 eV and 11 at 5.0 eV. For light polarised in the direction in which the crystal conducts best, the ε₂ of the transitions between bands is already over 1 at 0.3 eV, the lowest energy that is looked at, so no onset is given. A clear window, in which it stays under 1 just above the plasmon, is looked for only where the plasmon lies under 5 eV.", "At 633 nm, depending on the polarisation, the reflectance runs from 26 to 30%, a contrast of 4 points.", "Between 0.5 and 5 eV, a small sphere of it in water absorbs with its most prominent peak at 1.80 eV, where its cross-section for each volume is 19 μm² per μm³ and ε is −1.2 + 6.5i for the polarisation that absorbs most. By 5 eV that cross-section has risen further, to 43. The sphere's plasmon needs ε₁ near −3.5 and a small ε₂.", "From 0.88 eV to 1.39 eV, ε₁ is negative for one polarisation and positive for another, and that is the widest of several such stretches. But to count as hyperbolic it has to be larger in size than ε₂ in both, and no such range is 0.05 eV wide. Within that stretch it comes nearest at 1.14 eV, where ε is −3.5 + 14i along b and 3.3 + 14i nearly perpendicular to the ab plane."]}, "run_times": {"this_property": ["r²SCAN+rVV10 single point with independent-particle optics (12 atoms, 192 k-points, 212 bands, k·p interpolation between the k-points): 58 s on 16 vCPUs (AMD EPYC)."]}}